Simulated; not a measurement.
{"formula": "K2Tl2MnO6", "space_group": "C2/m", "property": "effective masses", "method": {"name": "r²SCAN without spin–orbit coupling or phonons, as the bare bands' conductivity masses, averaged over each edge's carriers at 300 K", "program": "Our DFT code and BoltzTraP2 26.3.1", "known_error": "We have no test on magnets or on bands as narrow as its holes', whose masses depend strongly on the functional, and whose real carriers often hop as small polarons."}, "notes": ["A carrier's mass is the harmonic mean over directions.", "The distance to the next band is the least at one k-point, among the states within 0.1 eV of the edge.", "The moments are held in their order, which a real crystal may have lost at 300 K. Another order, even of nearly the same energy, can halve or double a heavy mass.", "The remaining notes are on the crystal's structure and ground state.", "r²SCAN can choose the wrong magnetic order, or give one to a crystal that really has none."], "caution": "The crystal's structure or ground state is in some doubt; see the notes after the results.", "structure": {"cell": {"a": 5.68, "b": 9.631, "c": 6.481, "beta": 107.31}, "sites": [["K", "4g", 0, 0.1702, 0], ["Tl", "4h", 0, 0.335, 0.5], ["Mn", "2c", 0, 0, 0.5], ["O", "4i", 0.2231, 0, 0.326], ["O", "8j", 0.2009, 0.1444, 0.6759]], "relaxed_in": "r²SCAN", "starting_structure": "a calculated one from the Alexandria database"}, "values": {"electron_mass_mₑ": 0.52, "electron_masses_by_direction_mₑ": {"along a": 0.35, "along b": 0.44, "normal to the ab plane": 1.4}, "electron_density_of_states_mass_mₑ": 0.57, "effective_density_of_conduction_states_at_300_K_per_cm3": 1.1e+19, "distance_to_the_next_conduction_band_of_its_spin_eV": 0.7, "hole_mass_mₑ": 4.9, "hole_masses_by_direction_mₑ": {"along b": 2.5, "at 2° from the normal to the bc plane": 7.0, "at 2° from c": 16}, "hole_density_of_states_mass_mₑ": 5.5, "effective_density_of_valence_states_at_300_K_per_cm3": 3.3e+20, "distance_to_the_next_valence_band_of_its_spin_eV": 0.0}, "ground_state": {"method": "r²SCAN", "program": "our DFT code", "energy_above_hull_meV_per_atom": 54, "magnetic_order": "antiferromagnetic"}, "repeats": [{"of": "a calculation of effective masses", "report": ["Carrier masses, on the structure that our DFT code relaxed, by BoltzTraP2 on VASP's bands in r²SCAN without spin–orbit coupling, whose gap is 1.60 eV. They are averaged over the carriers in all of a band edge's valleys at 300 K, with one relaxation time.", "Electrons: 0.36 mₑ along a, 0.44 along b and 1.38 normal to the ab plane, with a harmonic mean of 0.52. Their density-of-states mass, with all bands and valleys, is 0.57 mₑ. At the edge's own wavevector, the next band of its spin lies 0.78 eV higher. Among the states within 0.1 eV of the edge, that vertical distance falls to about 0.70 eV.", "Holes: 2.49 mₑ along b, 7.01 at 3° from the normal to the bc plane and 16.4 at 3° from c, with a harmonic mean of 4.95. Their density-of-states mass, with all bands and valleys, is 5.62 mₑ. At the edge's own wavevector, the next band of its spin lies 0.10 eV lower. Among the states within 0.1 eV of the edge, that vertical distance falls to zero.", "The magnetic cell is twice as large as the crystal's primitive cell. That folds the bands, so the next band can be the same one, brought from another wavevector.", "Each run chooses its own uniform k-mesh, which here has 168 points, so part of any difference from another run may be the mesh's."], "run_times": {"this_calculation": ["BoltzTraP2, band interpolation and Boltzmann transport (22 atoms, 14 bands, 635 irreducible k-points): 26 s on 4 vCPUs (AMD EPYC)."]}}], "notes_on_the_results": {"notes": ["The magnetic cell is twice as large as the crystal's primitive cell. That folds the bands, so the next band can be the same one, brought from another wavevector.", "The remaining notes are on the crystal's structure and ground state.", "A non-collinear magnetic order, of which none was calculated, is likely to be lower.", "Without a U, the gap in r²SCAN of a compound with moments on an open d shell can be several times too narrow."]}, "run_times": {"this_property": ["Our DFT code, r²SCAN single point with band energies, 6 runs (22 atoms, 120 k-points, spin-polarised): from 41 s (bands at 58 k-points) to 92 s (bands at 320 k-points) on 16 vCPUs (Intel Xeon), summing to 6.0 min.", "BoltzTraP2, band interpolation and Boltzmann transport (22 atoms, 14 bands, 641 irreducible k-points): 25 s on 4 vCPUs (Intel Xeon).", "Together these used 98 vCPU-minutes."]}}